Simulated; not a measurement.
{"formula": "CsErZnSe3", "space_group": "Cmcm", "property": "an insulator's quasiparticle gap, as photoemission measures it", "method": {"name": "G₀W₀, starting from the crystal as relaxed in r²SCAN+rVV10", "program": "dft", "settings": {"start": "r²SCAN"}, "as_run": ["G₀W₀ from r²SCAN, by the DFT code, on the structure that r²SCAN+rVV10 relaxed in the DFT code, with the screening's full dependence on frequency and without spin–orbit coupling or phonons."], "by_quantity": ["band gap, least direct gap: G₀W₀ from r²SCAN"], "in_general": "One step of many-body perturbation theory corrects a starting functional's band edges for screened exchange and correlation. Excitons, phonons and spin–orbit coupling, which usually lower absorption edges, are left out. Started from r²SCAN it averaged 0.1 eV above 24 simple solids' measured gaps, and started from HSE06 0.3, scattering by 0.2. From r²SCAN, shallow filled d levels left gaps too narrow, by 1.4 eV in CuCl and 0.5 in ZnO, probably partly because our basis is incomplete. The DFT code calculates the quasiparticle levels. Our own scripts extrapolate them in plane waves and k-points, interpolate the corrections onto the crystal's denser bands, and for heavy atoms may estimate spin–orbit coupling from its effect in r²SCAN.", "caveats": ["Our PAW files hold the 4f electrons of Er in the core, as those of a trivalent ion, so its 4f moments and levels are left out unless a method treats that shell by name."]}, "notes": ["G₀W₀ from r²SCAN, by the DFT code, on the structure that r²SCAN+rVV10 relaxed in the DFT code, with the screening's full dependence on frequency and without spin–orbit coupling or phonons.", "The 4f electrons of Er are held in the core, so this is the gap between the other bands, and any 4f level inside it is missed. There is no harder PAW file with that core, so every run has the usual one for Er."], "structure": {"cell": {"a": 4.092, "b": 15.799, "c": 10.8}, "sites": [["Cs", "4c", 0, 0.2587, 0.25], ["Er", "4a", 0, 0, 0], ["Zn", "4c", 0, 0.5407, 0.25], ["Se", "4c", 0, 0.946, 0.25], ["Se", "8f", 0, 0.3817, 0.5564]], "relaxed_in": "r²SCAN+rVV10", "starting_structure": "a measured one from the Crystallography Open Database"}, "values": {"band_gap_by_G₀W₀_from_r²SCAN_in_eV": 3.86, "least_direct_gap_by_G₀W₀_from_r²SCAN_in_eV": 3.89, "excess_of_the_least_direct_gap_over_the_band_gap_by_G₀W₀_from_r²SCAN_in_eV": 0.02}, "notes_on_the_results": {"notes": ["Band gap by G₀W₀: 3.86 eV, indirect, from Γ to the zone-boundary point k = (0, 1, 0). The least direct gap is 3.89 eV, at Γ. Other k-points, in another valley or along a flat band, lie so near an edge in energy that whether the gap is direct is too close to tell. Taken at face value, the conduction band is 0.02 eV higher at Γ than at the zone-boundary point k = (0, 1, 0). Here k is in the reciprocal axes of the conventional cell.", "In r²SCAN without rVV10, G₀W₀'s two edge states lie 2.60 eV apart. With bare exact exchange in place of r²SCAN's exchange and correlation they would lie 9.0 eV apart, so screening takes back 5.1 eV. The quasiparticles' weights Z are 0.79 at the top and 0.81 at the bottom.", "Convergence: 24 k-points, with the screening and the empty bands cut off at 100 eV, give an unconverged 3.59 eV. Extrapolating the mesh, from 10 and 24 points, changes that by +0.02 eV. Extrapolating the basis, by runs with harder PAW files and cutoffs of up to 260 eV on a coarser mesh, and by a remainder that is fitted to higher cutoffs in small cells, changes it by +0.26 eV. The numerical error is about ±0.06 eV, mostly from the basis."], "on_the_method": {"caveats": ["The numerical error is about ±0.06 eV, mostly from the basis."], "uncertainty_of_the_calculation": {"band gap": "0.06 eV"}}}, "run_times": {"this_calculation": ["G₀W₀@r²SCAN quasiparticle energies with their ground state, 3 runs (12 atoms): from 33 s (4 k-points, 873 bands, 100 eV screening cutoff) to 84 s (4 k-points, 941 bands, 105 eV screening cutoff) on 4 vCPUs (Intel Xeon), summing to 3.3 min.", "G₀W₀@r²SCAN quasiparticle energies with their ground state, 2 runs (12 atoms): 35 s (24 k-points, 873 bands, 100 eV screening cutoff) and 2.0 min (4 k-points, 1,768 bands, 165 eV screening cutoff) on 16 vCPUs.", "G₀W₀@r²SCAN quasiparticle energies with their ground state (12 atoms, 4 k-points, 3,412 bands, 260 eV screening cutoff): 94 s on 60 vCPUs (AMD EPYC).", "r²SCAN+rVV10 single point with band energies (12 atoms, 48 k-points, bands at 10 k-points): 13 s on 4 vCPUs (Intel Xeon).", "Together these used 2.5 vCPU-hours."]}}